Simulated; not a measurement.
{"formula": "Ba3Cu2O6", "space_group": "I4/mmm", "property": "electric field gradients and quadrupole couplings", "method": {"name": "r²SCAN", "program": "dft", "known_error": "In our tests on 74 crystals, none a known magnet or with a U, 83 quadrupole couplings lay typically 10% from the measured ones, but small ones can be far off, and in four salts with nearly degenerate d orbitals Fe's Mössbauer splittings were mostly 1.6 to 3 times too large."}, "notes": ["The gradients are for atoms at rest. Vzz is the tensor's principal value of largest size. A coupling is the size of eQVzz/h, for the isotope's tabulated quadrupole moment Q (Stone, IAEA, INDC(NDS)-0833, 2021). A site's number counts its element's sites in the structure's order.", "The gradients are those of the magnetic state, whose order, uneven filling of the orbitals or slight distortion can give a site a gradient or an asymmetry that the structure's symmetry forbids. Where it makes a site's atoms differ, the largest is given. An NQR line leaves out the hyperfine field of that order, which would split it.", "The remaining notes are on the crystal's structure and ground state.", "Without a U, r²SCAN can turn an insulating oxide or halide with moments into a metal.", "r²SCAN can give a metal moments that are too large, or that the real one lacks, and can choose the wrong order."], "caution": "Some of these results are doubtful; see the notes after them.", "values": {"sites": {"Ba1": {"Vzz_1e21_V_per_m2": -22.3, "asymmetry": 0.0, "isotope": "137Ba", "quadrupole_coupling_size_MHz": 127, "highest_NQR_line_MHz": 63.7}, "Ba2": {"Vzz_1e21_V_per_m2": 1.37, "asymmetry": 0.01, "isotope": "137Ba", "quadrupole_coupling_size_MHz": 7.85, "highest_NQR_line_MHz": 3.92}, "Cu": {"Vzz_1e21_V_per_m2": 1.96, "asymmetry": 0.13, "Vzz_axis": "along c (towards a neighbouring O)", "isotope": "63Cu", "quadrupole_coupling_size_MHz": 10.4, "highest_NQR_line_MHz": 5.22}, "O1": {"Vzz_1e21_V_per_m2": 14.2, "asymmetry": 0.0, "isotope": "17O", "quadrupole_coupling_size_MHz": 8.79, "highest_NQR_line_MHz": 2.64}, "O2": {"Vzz_1e21_V_per_m2": 13.8, "asymmetry": 0.56, "isotope": "17O", "quadrupole_coupling_size_MHz": 8.54, "highest_NQR_line_MHz": 2.43}}}, "structure": {"cell": {"a": 3.965, "c": 21.321}, "sites": [["Ba", "2a", 0, 0, 0], ["Ba", "4e", 0, 0, 0.1801], ["Cu", "4e", 0, 0, 0.3982], ["O", "4e", 0, 0, 0.3072], ["O", "8g", 0, 0.5, 0.0887]], "relaxed_in": "r²SCAN", "starting_structure": "a calculated one from the Alexandria database"}, "ground_state": {"method": "r²SCAN", "program": "dft", "energy_above_hull_meV_per_atom": 89, "magnetic_order": "antiferromagnetic"}, "notes_on_the_results": {"notes": ["At Cu, a coarser mesh of k-points changes the gradient by 11%.", "By Löwdin's projections, Cu's d orbitals hold 9.17 electrons, and dxy + dx²−y² − (dxz + dyz)/2 − dz² is −0.09, with z along the axis of Vzz. These counts move charge from anions to cations, so they compare only between sites with like neighbours, and to about 0.03 electron. A positive imbalance makes Vzz more positive, but uneven p orbitals, which aren't counted, often outweigh it.", "At Ba1, Ba2, O1 and O2, a coarser mesh of k-points may change the gradient by up to a quarter, or by 0.04 × 10²¹ V/m² where it is small."]}, "run_times": {"this_property": ["r²SCAN single point with electric field gradients, 2 runs (22 atoms, spin-polarised): 87 s (280 k-points) and 1.8 min (540 k-points) on 16 vCPUs (AMD EPYC).", "r²SCAN single point (22 atoms, 280 k-points, spin-polarised): 80 s on 16 vCPUs (AMD EPYC).", "Together these used 73 vCPU-minutes."]}}